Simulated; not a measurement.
{"material": "amorphous SiO₂/largely crystalline HfO₂ with an oxide layer of 75% Al and 25% Li", "family": "dipole layers between amorphous silica and largely crystalline hafnia", "design": {"dopant": "Al", "codopant": "Li", "share": 25}, "added_cations_1e14_per_cm2": {"Al": 5.44, "Li": 1.81}, "method": "Learned potentials made this structure. NEP89 quenched the two films, and PET-MAD relaxed them, and then, with every mass set to 25 u, melted the middle of the stack at 5000 K, held it at 3200 K for 4.5 ps, cooled it to 1400 K in 9 ps and then to 100 K, and relaxed it. r²SCAN at 500 eV (PAW, Γ point, dipole correction) then relaxed it for up to 12 steps, towards 0.12 eV/Å. Atoms tagged 0 stayed where the potentials put them, and those tagged 2 moved as one body. The undoped stacks' and crystalline oxides' values were calculated beforehand in the DFT code, with the same PAW files. A threshold shift is the vacuum step of a blank, which is the same stack with a layer of HfO₂, less this stack's.", "check_against_measurements": "This method missed its check: for six elements, differences between mean shifts were 0.32 V off, where 0.25 was allowed and predicting no change gives 0.44. That supports a large change's direction, and not its size. The other quantities are unchecked. Measured with Al alone, in other stacks: +40 mV for each 10¹⁴/cm² (Suarez-Segovia et al., IEEE Electron Device Letters), and +0.12 V for 0.56 nm of its oxide (Zheng et al., IEEE Transactions on Electron Devices, 2022). No measured shift was compared for Li.", "limits": "There is no silicon channel, gate metal or fixed charge, and the layer was put at the interface by hand. The potentials have no explicit long-range electrostatics. PET-MAD's energies favour large dipoles more than r²SCAN's do, so it probably exaggerates differences between layers. The slab's free faces can set its gap. The melt's height is fixed by an assumed volume for each oxide, which the added thickness mostly repeats.", "note": "This is one small glass. Its step scatters from glass to glass by 0.6 to 1.2 V, depending on the layer, so only the mean of many is a prediction. A state's shares are as the DFT code divides it among the atoms, and another division would give other shares.", "zero_of_the_shifts": "The blank only adds HfO₂ to HfO₂, which should shift nothing, yet its vacuum step lies 0.26 ± 0.05 V from that of the stack with no layer, for an unknown cause. So the zero of these shifts is unsure by about that much, and those from the blank were mostly more negative than the measured ones.", "threshold_shift_of_all_cells_V": {"mean": -0.305, "standard_error": 0.081, "cells": 128, "mean_from_the_stack_with_no_layer": -0.041}, "r2SCAN": {"vacuum_step_hafnia_less_silica_eV": -0.322, "slab_gap_eV": 3.241, "highest_filled_state_shares": {"O": 0.95, "Si": 0.0, "Hf": 0.05, "Li": 0.0, "Al": 0.0}, "lowest_empty_state_shares": {"O": 0.39, "Si": 0.01, "Hf": 0.56, "Li": 0.03, "Al": 0.01}, "threshold_shift_V": -1.3, "largest_force_left_eV_per_angstrom": 0.057, "dopants": {"Al": {"effective_coordination_number": 4.19, "oxygen_bond_angstrom": 1.8, "share_of_its_oxygens_on_Si": 0.3, "share_of_its_oxygens_on_Hf": 0.87}, "Li": {"effective_coordination_number": 2.73, "oxygen_bond_angstrom": 1.991, "share_of_its_oxygens_on_Si": 0.83, "share_of_its_oxygens_on_Hf": 0.33}}, "Si_O_Si_bridges": 39, "oxygens_on_one_Si": 18, "O_O_bonds": 0}, "structure_from_the_learned_potentials": {"cell_angstrom": [10.5, 10.5, 28.0], "elements": "O Si O Si O O O Si Si Si Si O O O O O O O Si O O O O O O O O Si Si O O O Si Si Si Si O O O O O Si O Si Si O O Si O O O Si Si Si O O Si O O O O O O O O O O Si Si O O Si O O O O Hf O Hf O Hf O O O O O O O Hf O O O O Hf O Hf Hf Hf Hf Hf O O O O O O O O Hf Hf O O O O O O O O Hf Hf O O Hf O Hf O O Hf O Hf O Hf O O Hf O Hf O Hf Hf O Hf O O O Li O O Al O Al O Li O Al Al O Al O O Al O", "tags": "111000110111011110001100110111010010110011110001111000000001000001000001122112111111121221121221221122221211112111222112122222222112112122121122111111111111111111", "positions_angstrom": [[6.774, 3.586, 12.225], [6.723, 2.59, 18.18], [6.329, 2.638, 9.744], [8.991, 2.382, 6.28], [5.299, 9.043, 7.179], [9.316, 6.219, 5.194], [1.751, 10.069, 9.921], [9.079, 1.004, 11.493], [4.609, 7.704, 7.762], [2.66, 3.324, 11.118], [5.676, 2.826, 11.263], [5.83, 0.56, 14.518], [9.418, 9.768, 7.542], [10.077, 10.275, 11.583], [7.368, 5.316, 9.979], [2.538, 6.639, 10.824], [4.276, 5.351, 9.341], [3.86, 3.095, 8.067], [1.38, 1.75, 6.639], [6.755, 5.609, 5.187], [2.717, 1.783, 10.628], [4.542, 7.868, 9.352], [10.026, 8.776, 5.193], [5.055, 3.831, 5.928], [5.099, 6.689, 11.541], [8.474, 1.122, 10.001], [8.08, 2.36, 7.634], [4.018, 6.655, 10.31], [8.47, 5.779, 11.148], [1.466, 8.696, 12.142], [10.437, 7.407, 7.392], [9.776, 2.371, 11.97], [5.292, 5.45, 5.86], [2.692, 6.386, 6.211], [2.585, 0.799, 9.34], [8.342, 5.941, 8.82], [6.2, 9.138, 12.232], [9.632, 5.858, 9.908], [0.071, 2.704, 6.552], [8.96, 0.892, 5.576], [2.057, 4.108, 9.767], [4.719, 10.051, 15.374], [9.265, 4.986, 12.301], [0.708, 9.35, 10.888], [9.948, 10.167, 6.043], [8.339, 5.241, 7.379], [8.464, 3.611, 5.361], [7.364, 1.65, 8.938], [7.91, 0.967, 12.682], [3.892, 9.099, 14.378], [5.332, 1.36, 11.803], [4.161, 2.634, 6.545], [5.199, 0.071, 7.694], [8.218, 5.172, 5.76], [0.951, 0.298, 6.041], [2.693, 2.35, 5.874], [10.4, 7.28, 5.761], [2.547, 5.174, 7.304], [3.906, 0.121, 8.672], [10.371, 8.448, 9.81], [8.208, 7.57, 8.661], [5.4, 6.366, 7.227], [3.919, 6.022, 5.177], [6.625, 0.3, 8.402], [1.715, 1.569, 8.202], [4.253, 3.69, 11.42], [4.995, 1.237, 6.568], [9.597, 8.398, 8.391], [3.162, 4.442, 8.632], [3.12, 7.67, 7.105], [1.366, 6.71, 5.359], [6.282, 7.55, 12.285], [7.909, 1.935, 18.968], [1.836, 9.566, 22.819], [1.837, 6.068, 22.823], [0.212, 7.0, 14.088], [3.632, 4.119, 18.767], [1.834, 2.565, 22.819], [0.661, 5.138, 13.431], [1.869, 4.045, 17.536], [1.477, 9.479, 17.221], [0.135, 2.4, 19.18], [2.388, 7.608, 17.087], [7.89, 2.651, 15.156], [5.978, 1.581, 17.104], [4.241, 4.318, 20.81], [7.572, 7.686, 17.599], [9.49, 4.323, 20.808], [2.986, 7.816, 22.395], [8.161, 0.198, 16.862], [7.453, 5.669, 15.741], [9.494, 7.815, 20.81], [5.974, 9.367, 16.221], [2.983, 0.816, 22.392], [6.762, 0.818, 21.006], [2.184, 8.066, 13.83], [0.4, 9.566, 21.29], [5.651, 6.067, 21.294], [3.967, 7.626, 18.508], [9.302, 7.933, 18.736], [9.487, 0.822, 20.807], [1.516, 4.318, 21.005], [9.527, 9.57, 22.758], [9.525, 2.57, 22.759], [0.114, 6.374, 19.173], [9.529, 6.067, 22.765], [4.759, 4.344, 17.213], [10.351, 7.961, 16.949], [9.447, 0.774, 18.649], [1.097, 5.952, 17.554], [6.766, 4.319, 21.004], [9.977, 5.131, 16.829], [0.247, 9.485, 18.97], [2.503, 6.077, 13.823], [4.237, 0.817, 20.809], [7.088, 6.067, 22.822], [4.278, 9.568, 22.767], [5.572, 9.578, 18.907], [4.28, 0.652, 18.472], [8.232, 0.818, 22.391], [1.076, 9.209, 15.14], [4.278, 6.065, 22.763], [8.237, 7.817, 22.394], [1.521, 7.817, 21.003], [2.983, 4.315, 22.393], [7.084, 2.569, 22.82], [6.768, 7.816, 21.005], [5.647, 2.569, 21.293], [7.087, 9.566, 22.82], [6.866, 7.587, 15.43], [7.439, 3.892, 17.506], [5.649, 9.566, 21.294], [5.98, 7.017, 13.784], [3.001, 9.565, 18.638], [0.398, 2.568, 21.29], [5.46, 6.155, 19.217], [8.235, 4.318, 22.393], [1.512, 0.817, 21.003], [8.46, 3.157, 13.203], [0.4, 6.068, 21.294], [5.41, 2.68, 19.171], [6.224, 5.592, 17.491], [4.243, 7.823, 20.812], [4.274, 2.567, 22.762], [2.848, 5.986, 18.909], [1.064, 5.985, 9.977], [2.93, 2.132, 18.657], [8.427, 8.532, 14.825], [1.33, 2.404, 17.945], [1.737, 3.827, 12.329], [7.033, 9.478, 17.808], [5.091, 7.092, 16.811], [4.224, 5.587, 13.036], [7.782, 7.077, 11.809], [6.255, 0.273, 12.734], [8.664, 4.318, 16.02], [8.24, 9.614, 19.124], [7.124, 1.158, 15.77], [0.693, 0.921, 17.189], [3.712, 0.211, 16.469], [10.066, 8.206, 15.183], [9.844, 4.076, 14.519]]}, "structure_after_r2SCAN": {"cell_angstrom": [10.5, 10.5, 28.0], "elements": "O Si O Si O O O Si Si Si Si O O O O O O O Si O O O O O O O O Si Si O O O Si Si Si Si O O O O O Si O Si Si O O Si O O O Si Si Si O O Si O O O O O O O O O O Si Si O O Si O O O O Hf O Hf O Hf O O O O O O O Hf O O O O Hf O Hf Hf Hf Hf Hf O O O O O O O O Hf Hf O O O O O O O O Hf Hf O O Hf O Hf O O Hf O Hf O Hf O O Hf O Hf O Hf Hf O Hf O O O Li O O Al O Al O Li O Al Al O Al O O Al O", "tags": "111000110111011110001100110111010010110011110001111000000001000001000001122112111111121221121221221122221211112111222112122222222112112122121122111111111111111111", "positions_angstrom": [[6.766, 3.476, 12.276], [6.886, 2.071, 18.203], [6.366, 2.555, 9.794], [8.991, 2.382, 6.28], [5.299, 9.043, 7.179], [9.316, 6.219, 5.194], [1.734, 10.002, 9.853], [9.094, 0.89, 11.442], [4.609, 7.704, 7.762], [2.691, 3.234, 11.085], [5.692, 2.704, 11.304], [5.954, 0.172, 14.539], [9.418, 9.768, 7.542], [10.101, 10.18, 11.562], [7.38, 5.244, 9.948], [2.532, 6.626, 10.804], [4.283, 5.334, 9.335], [3.86, 3.095, 8.067], [1.38, 1.75, 6.639], [6.755, 5.609, 5.187], [2.722, 1.697, 10.613], [4.547, 7.844, 9.355], [10.026, 8.776, 5.193], [5.055, 3.831, 5.928], [5.09, 6.592, 11.539], [8.535, 1.04, 9.937], [8.08, 2.36, 7.634], [4.02, 6.627, 10.308], [8.487, 5.636, 11.143], [1.511, 8.645, 12.119], [10.437, 7.407, 7.392], [9.767, 2.26, 11.934], [5.292, 5.45, 5.86], [2.692, 6.386, 6.211], [2.565, 0.749, 9.318], [8.342, 5.941, 8.82], [6.221, 8.971, 12.208], [9.634, 5.805, 9.898], [0.071, 2.704, 6.552], [8.96, 0.892, 5.576], [2.077, 4.066, 9.768], [4.856, 9.621, 15.363], [9.274, 4.802, 12.27], [0.74, 9.272, 10.869], [9.948, 10.167, 6.043], [8.339, 5.241, 7.379], [8.464, 3.611, 5.361], [7.396, 1.62, 8.937], [7.915, 0.81, 12.609], [3.973, 8.77, 14.32], [5.344, 1.244, 11.869], [4.161, 2.634, 6.545], [5.199, 0.071, 7.694], [8.218, 5.172, 5.76], [0.951, 0.298, 6.041], [2.693, 2.35, 5.874], [10.4, 7.28, 5.761], [2.547, 5.174, 7.304], [3.906, 0.121, 8.672], [10.382, 8.379, 9.798], [8.208, 7.57, 8.661], [5.4, 6.366, 7.227], [3.919, 6.022, 5.177], [6.625, 0.3, 8.402], [1.715, 1.569, 8.202], [4.28, 3.584, 11.387], [4.995, 1.237, 6.568], [9.597, 8.398, 8.391], [3.162, 4.442, 8.632], [3.12, 7.67, 7.105], [1.366, 6.71, 5.359], [6.302, 7.389, 12.299], [8.062, 1.405, 18.99], [1.974, 8.964, 22.821], [1.975, 5.466, 22.825], [0.251, 6.779, 13.919], [3.759, 3.552, 18.784], [1.972, 1.964, 22.822], [0.669, 4.899, 13.414], [1.983, 3.476, 17.564], [1.605, 8.933, 17.276], [0.281, 1.822, 19.197], [2.499, 7.064, 17.135], [8.043, 2.216, 15.158], [6.16, 1.073, 17.112], [4.379, 3.717, 20.812], [7.698, 7.158, 17.564], [9.629, 3.722, 20.811], [3.125, 7.215, 22.397], [8.308, -0.307, 16.85], [7.514, 5.134, 15.667], [9.632, 7.214, 20.812], [6.09, 8.873, 16.182], [3.122, 0.215, 22.394], [6.9, 0.217, 21.008], [2.241, 7.813, 13.732], [0.539, 8.964, 21.292], [5.79, 5.466, 21.296], [4.087, 7.074, 18.527], [9.425, 7.358, 18.734], [9.626, 0.221, 20.809], [1.654, 3.717, 21.007], [9.665, 8.968, 22.76], [9.663, 1.969, 22.762], [0.244, 5.802, 19.163], [9.667, 5.466, 22.767], [4.833, 3.764, 17.18], [10.459, 7.473, 16.934], [9.58, 0.214, 18.664], [1.248, 5.386, 17.569], [6.904, 3.718, 21.006], [10.102, 4.639, 16.807], [0.384, 8.9, 19.004], [2.55, 5.835, 13.791], [4.375, 0.216, 20.812], [7.226, 5.466, 22.825], [4.416, 8.967, 22.769], [5.722, 9.018, 18.891], [4.444, 0.108, 18.49], [8.371, 0.217, 22.393], [1.201, 8.793, 15.184], [4.416, 5.464, 22.765], [8.375, 7.215, 22.396], [1.659, 7.216, 21.006], [3.122, 3.714, 22.396], [7.223, 1.968, 22.823], [6.906, 7.215, 21.008], [5.786, 1.967, 21.295], [7.225, 8.965, 22.822], [6.996, 7.097, 15.442], [7.574, 3.395, 17.533], [5.787, 8.965, 21.296], [6.019, 6.77, 13.77], [3.156, 9.021, 18.646], [0.536, 1.967, 21.292], [5.593, 5.539, 19.196], [8.373, 3.717, 22.395], [1.65, 0.216, 21.005], [8.459, 2.953, 13.214], [0.538, 5.467, 21.296], [5.557, 2.134, 19.173], [6.267, 5.029, 17.43], [4.381, 7.222, 20.814], [4.413, 1.966, 22.764], [2.984, 5.417, 18.917], [1.052, 5.989, 9.951], [3.068, 1.563, 18.682], [8.518, 8.092, 14.851], [1.474, 1.83, 17.964], [1.752, 3.645, 12.302], [7.177, 8.952, 17.783], [5.19, 6.583, 16.812], [4.345, 5.427, 13.074], [7.799, 6.921, 11.824], [6.271, 0.095, 12.732], [8.763, 3.846, 16.036], [8.378, 9.051, 19.103], [7.294, 0.699, 15.772], [0.821, 0.36, 17.215], [3.877, -0.256, 16.496], [10.169, 7.83, 15.197], [9.888, 3.787, 14.471]]}, "run_times": ["melt and quench of 2 cells with the learned potential PET-MAD, 64 runs (162 atoms): 2,732 to 5,122 s each on 4 vCPUs (AMD EPYC, Intel Xeon).", "r²SCAN relaxation, 128 runs (162 atoms): 128 to 1,038 s each on 16 vCPUs (AMD EPYC, Intel Xeon).", "HSE06 single point, 4 runs (162 atoms): 562 to 957 s each on 16 vCPUs (AMD EPYC, Intel Xeon)."]}